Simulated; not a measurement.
{"formula": "Bi2AuO5", "space_group": "P4/ncc", "property": "relaxed structure and formation energy", "method": {"name": "r²SCAN", "program": "dft", "known_error": "On oxides and halides in our tests, it missed measured formation enthalpies by 0.07 eV per atom and volumes by 1% on average. Its competing phases and elements may have used any of our builds. Put on one zero, their energies agreed within 0.13 meV per atom in nine of ten, but about one magnetic run in fifty ended in another state."}, "notes": ["A learned potential took the relaxation's first steps, and DFT finished it. No distortion of lower symmetry was looked for, except any that an order of spins or orbitals brings, so the crystal may be unstable against one.", "The values with spin–orbit coupling rest on a further run, with no atom moved. All the others leave it out. In our tests on four compounds of Pb, formation energies lay 0.12 eV per atom below measured enthalpies on average without the coupling, and 0.03 below with it.", "The hull is built from a list of measured and predicted phases of these elements, in the same method. Most of those were relaxed by a learned potential and then loosely by DFT, which in a few left the potential's cell as it was.", "In our tests the cohesive energies of 22 transition metals missed by 0.4 eV per atom on average, and a compound carries its elements' errors in proportion.", "Without spin–orbit coupling, which lowers free atoms of Tl, Pb, Bi and Po, the cohesive energy is too high.", "The states at the Fermi level are averaged over about 0.1 eV.", "A label such as O1 counts that element's sites, in the structure's order.", "The formation energy is relative to rhombohedral Bi, fcc Au and O₂ molecules.", "Our list of phases has no other structure of this formula, so none was compared."], "structure": {"origin_choice": 2, "cell": {"a": 8.665, "c": 5.772}, "sites": [["Bi", "8f", 0.1026, 0.8974, 0.25], ["Au", "4c", 0.25, 0.25, 0.102], ["O", "4b", 0.75, 0.25, 0], ["O", "16g", 0.0358, 0.171, 0.1151]], "relaxed_in": "r²SCAN", "before_relaxation": {"source": "a calculated one from the Materials Project", "space_group": "P4/ncc", "origin_choice": 2, "cell": {"a": 8.652, "c": 5.765}, "sites": [["Bi", "8f", 0.1022, 0.8978, 0.25], ["Au", "4c", 0.25, 0.25, 0.1007], ["O", "4b", 0.75, 0.25, 0], ["O", "16g", 0.0353, 0.1697, 0.1147]]}}, "values": {"formation_energy_eV_per_atom": -0.874, "energy_above_hull_meV_per_atom": 27, "cohesive_energy_eV_per_atom": 3.65, "band_gap_eV": 0.0, "states_at_fermi_level_per_eV_per_atom": 0.44, "unenhanced_sommerfeld_coefficient_mJ_per_K2_per_mol_of_atoms": 1.03, "density_g_per_cm3": 10.65, "volume_Å3_per_atom": 13.54, "magnetic_order": "none", "formation_energy_with_spin_orbit_eV_per_atom": -0.763, "band_gap_with_spin_orbit_eV": 0.0, "states_at_fermi_level_with_spin_orbit_per_eV_per_atom": 0.44, "dimensions_of_bonding": 3, "is_polar": false, "nearest_neighbours_Å": {"Au–O": 1.98, "Bi–O": 2.31}, "neighbours": {"Bi": "8 O at 2.31 to 2.56 Å", "Au": "4 O at 1.98 Å and 2 Au at 2.89 Å [AuO₄ square]", "O1": "4 Bi at 2.31 Å", "O2": "1 Au at 1.98 Å and 3 Bi (1 at 2.43, 1 at 2.50 and 1 at 2.56 Å)"}, "shortest_distances_of_other_pairs_Å": {"Bi–Au": 3.42, "Bi–Bi": 3.61}, "lowest_mixture_of_other_formulas": [{"formula": "Bi4Au2O9", "space_group": "Pbca", "share_of_atoms": 0.938, "formation_energy_eV_per_atom": -0.959, "structure_is_from": "the Materials Project"}, {"formula": "O2", "space_group": "C2/m", "share_of_atoms": 0.062, "formation_energy_eV_per_atom": -0.028, "structure_is_from": "the Materials Project"}], "energy_above_that_mixture_meV_per_atom": 27}, "measured": ["Measured: volume 14.17 Å³/atom (diffraction)."], "notes_on_the_results": {"notes": ["Through its 8 O, Bi shares edges with 7 Bi and 2 Au, and corners with 4 Bi and 2 Au. Through its 4 O, Au shares edges with 4 Bi, and corners with 4 Bi.", "The relaxed crystal is itself among the listed phases, one from the Materials Project, and the Materials Project or the COD lists a sample in its space group.", "No lower state came from starting with parallel or opposed spins.", "Its Fermi level lies about 0.6 eV below a gap of about 1.1 eV, with 4 holes between them for every 32 atoms."]}, "run_times": {"relaxation_and_ground_state": ["The learned potential PET-MAD, first guess at the structure, which DFT may not use (32 atoms): 10 s on 4 vCPUs (AMD EPYC).", "r²SCAN single point, 3 runs (32 atoms): from 27 s (54 k-points, light settings) to 44 s (24 k-points, spin-polarised) on 4 vCPUs (Intel Xeon), summing to 1.7 min.", "r²SCAN single point, 8 runs: from 6 s to 34 s (both of those: 32 atoms, 54 k-points, spin-polarised, light settings) on 16 vCPUs, summing to 2.1 min.", "r²SCAN relaxation (32 atoms, 90 k-points, 6 steps): 35 s on 16 vCPUs (Intel Xeon).", "r²SCAN single point with band energies (32 atoms, 175 k-points, bands at 77 k-points): 38 s on 16 vCPUs (Intel Xeon).", "r²SCAN single point with density of states (32 atoms, 54 k-points, 432-point k-mesh for the density of states): 11 s on 16 vCPUs (AMD EPYC).", "r²SCAN+SOC single point with density of states (32 atoms, 54 k-points, 432-point k-mesh for the density of states): 1.7 min on 16 vCPUs (Intel Xeon).", "Together these used 91 vCPU-minutes."]}}